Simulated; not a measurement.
{"formula": "WNi4Pd3", "space_group": "I4/mmm", "property": "orbital make-up of the electronic states", "method": {"name": "r²SCAN, with Löwdin's projections of the states", "program": "our DFT code", "known_error": "In our tests on 61 crystals, our DFT code and VASP agreed within 0.05 eV on a centre and 1 point on a share nine times in ten, but another choice of orbitals often changes a share by 10 to 60% of itself, and typically moves a centre by 0.1 eV, or by 0.3 for an early metal's d and 0.7 for a metal's p."}, "notes": ["Our DFT code projects the states on free atoms' orbitals, made orthogonal by Löwdin's method, and our own script averages over energy, so counts and shares are approximate.", "A shell's centre is the mean energy of the middle 80% of its filled states, over all its element's atoms, and its marks are the means around their 10% and 90% points. Its count includes its share of the bonds, so a formally empty shell has one too.", "Energies are from the Fermi level, and states are counted down to −12 eV, or −17 for W 5d. A shell may have gaps between its marks, so its centre is a mean and needn't be a level. Weight in a distant band can pull a mark far out, and the centre too.", "Densities of states are of both spins, and are converged to about 5%, except beside narrow peaks and in dips. Those at the Fermi level are averaged over about 0.1 eV, so beside a steep edge they take in its tail.", "The rest of the states lies in shells that aren't named, such as most elements' outer s, or in no orbital, as between the atoms. Most metals' empty p shells aren't projected on, so their neighbours' counts and shares take in part of that weight.", "These states are calculated without spin–orbit coupling, which would split W 5d."], "structure": {"cell": {"a": 3.811, "c": 14.037}, "sites": [["W", "2a", 0, 0, 0], ["Ni", "8g", 0, 0.5, 0.1203], ["Pd", "2b", 0, 0, 0.5], ["Pd", "4e", 0, 0, 0.2521]], "relaxed_in": "r²SCAN", "starting_structure": "a calculated one from the Alexandria database"}, "values": {"filled_shells": {"W 5d": {"electrons_per_atom": 4.9, "centre_eV": -3.69, "lower_mark_eV": -5.9, "upper_mark_eV": -1.3}, "Ni 3d": {"electrons_per_atom": 8.8, "centre_eV": -1.93, "lower_mark_eV": -4.0, "upper_mark_eV": -0.6}, "Pd 4d": {"electrons_per_atom": 9.3, "centre_eV": -3.45, "lower_mark_eV": -5.5, "upper_mark_eV": -0.9}}, "states_at_the_fermi_level_per_eV_per_atom": 0.67, "mean_states_per_eV_per_atom_in_ranges_from_the_fermi_level": {"−1.5 to 0 eV": 1.62, "−0.3 to 0 eV": 0.76, "0 to 0.3 eV": 0.7, "0 to 1.5 eV": 0.77}, "shares_at_the_fermi_level_percent": {"Ni 3d": 44, "Pd 4d": 27, "W 5d": 17, "the rest": 12}, "states_at_the_fermi_level_per_eV_per_atom_of_its_element": {"W 5d": 0.89, "Ni 3d": 0.59, "Pd 4d": 0.48}}, "ground_state": {"method": "r²SCAN", "program": "our DFT code", "energy_above_hull_meV_per_atom": 102, "magnetic_order": "none"}, "notes_on_the_results": {"notes": ["Within 1.5 eV of the Fermi level the density of states, per eV and atom and averaged over about 0.1 eV, is highest (2.40) at the lower end of that range. Within 1.5 eV of the Fermi level it is lowest (0.34) at the upper end of that range."]}, "run_times": {"this_property": ["Our DFT code, r²SCAN single point with density of states (8 atoms, 10×10×10 k-mesh, 18×18×18 k-mesh for the density of states): 18 s on 16 vCPUs (AMD EPYC)."]}}